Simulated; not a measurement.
{"formula": "CdZn3Se4", "space_group": "P-43m", "property": "core-level shift in X-ray photoemission", "of": {"line": "Cd 3d", "reference": "cadmium, in space group 194"}, "method": {"name": "r²SCAN without spin–orbit coupling, with a core electron taken out of one atom in a supercell of 32 atoms, and the valence electrons relaxed (ΔSCF). Our own script subtracts the reference crystal's result", "program": "VASP 6.6.1, with our DFT code and pydefect 0.10.1 for a charged supercell's images", "known_error": "In our tests on 31 lines of mostly covalent crystals with a gap and no oxygen or halogen, it missed the measured shifts by 0.3 eV on average, usually too high, and by about 0.9 in diamond, AlN and ZnS, while in ionic oxides most shifts were about 1 eV too high."}, "notes": ["The hole leaves the supercell charged. The screening part includes a correction of +0.35 eV for its periodic images, with the electrons' permittivity of 6.5 that our DFT code gives in r²SCAN.", "Counted from the valence band's top, as the known error's measurements of such crystals are too, a shift tells as much of that top as of the atom's charge. Counted from the Fermi level, as most spectra are, the line would lie higher by up to that top's real distance from the conduction band. The top is r²SCAN's, whose error differs between kinds of state, so a small shift between two crystals with unlike tops may be the functional's.", "A positive shift is a higher binding energy than the reference's. The initial-state part is from the level's depth in the ground state, and the screening part is positive where the hole is screened less well than in the reference. Satellites, vibrations and surfaces are left out.", "The level's depth is from the crystal's own cell, and the screening part from two runs of the supercell with the same settings, with the hole and without. There the hole's atom is a species of its own, and the others may have softer PAW files.", "The reference was calculated at its measured structure.", "The remaining notes are on the crystal's structure and ground state.", "The gap in r²SCAN is typically 20 to 30% too narrow, by our tests."], "caution": "The crystal's structure or ground state is in some doubt; see the notes after the results.", "values": {"binding_energy_from_the_valence_band_top_eV": 404.25, "binding_energy_shift_eV": -0.95, "initial_state_part_eV": -1.94, "screening_part_eV": 0.99, "counted_from": "the valence band's top", "reference_counted_from": "the Fermi level"}, "structure": {"cell": {"a": 5.783}, "sites": [["Cd", "1a", 0, 0, 0], ["Zn", "3c", 0, 0.5, 0.5], ["Se", "4e", 0.2615, 0.2615, 0.2615]], "relaxed_in": "r²SCAN", "starting_structure": "a calculated one from the Materials Project"}, "ground_state": {"method": "r²SCAN", "program": "our DFT code", "energy_above_hull_meV_per_atom": 14, "magnetic_order": "none"}, "notes_on_the_results": {"notes": ["The remaining notes are on the crystal's structure and ground state.", "Learned potentials relaxed some other structures of this formula and put them higher, and DFT didn't calculate them, so one may still be lower."]}, "run_times": {"this_property": ["Our DFT code, r²SCAN DFPT permittivity and Born charges with their ground state (8 atoms, 5×5×5 k-mesh, 7×7×7 k-mesh for the density and further k-points of its own for the field's response): 71 s on 4 vCPUs (AMD EPYC).", "pydefect, image-charge correction: 2 s on 4 vCPUs (AMD EPYC).", "Its runs, timed or not, include those on its reference."]}}